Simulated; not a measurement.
{"formula": "NbCo5", "space_group": "Cmmm", "property": "Bader charges", "method": {"name": "r²SCAN, with Bader's analysis of the density", "program": "our DFT code", "known_error": "In our tests on over 100 crystals, our DFT code's and VASP's mean charges of an element differed by 0.01 e in the median, and by about 0.3 e at most, in perchlorates, where our DFT code's match a calculation with all the electrons."}, "notes": ["Sites are numbered by element in the order of the structure's list, and are given only where an element's atoms differ by 0.05 e or more.", "A Bader charge is not an oxidation state: in a salt it's usually smaller, and in an alloy it also counts how the atoms share the space.", "Our own script averages the atoms' charges, and gives any maximum of the density on a bond between two like atoms of a non-metal or metalloid to those atoms.", "Electrons between the atoms, as in an electride, count as an atom's unless the density has a maximum there.", "The remaining notes are on the crystal's structure and ground state.", "r²SCAN puts the magnetic metals Cr, Fe and Co too low in energy beside many of their compounds, so one that has been made can seem unstable, most of all where that element is among its competing phases.", "r²SCAN can give a metal moments that are too large, or that the real one lacks, and can choose the wrong order."], "structure": {"cell": {"a": 3.564, "b": 11.013, "c": 3.577}, "sites": [["Nb", "2a", 0, 0, 0], ["Co", "2c", 0.5, 0, 0.5], ["Co", "4i", 0, 0.3244, 0], ["Co", "4j", 0, 0.1749, 0.5]], "relaxed_in": "r²SCAN", "starting_structure": "a calculated one from the Alexandria database"}, "values": {"mean_charges_e": {"Nb": 1.15, "Co": -0.23}, "charges_of_unlike_sites_e": {"Co1": -0.47, "Co2": -0.14, "Co3": -0.2}, "mean_basin_volumes_Å3": {"Nb": 12.5, "Co": 11.5}}, "ground_state": {"method": "r²SCAN", "program": "our DFT code", "energy_above_hull_meV_per_atom": 77, "magnetic_order": "ferromagnetic"}, "run_times": {"this_property": ["Our DFT code, r²SCAN single point with Bader charges (6 atoms, 1,344 k-points, spin-polarised): 3.3 min on 4 vCPUs (Intel Xeon)."]}}